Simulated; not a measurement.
{"material": "amorphous Hf₈₉Al₁₁ oxynitride with 43% N", "nominal_atomic_percent": {"Al": 4.23, "Hf": 34.22, "N": 26.47, "O": 35.08}, "how_its_cells_were_made": "The learned potential PET-MAD-S 1.6 cooled 6 melts of about 99 atoms (starting temperature 4300 to 4500 K) at 95 to 290 K/ps, with its pressure corrected to DFT's, to 45% of their starting temperature, and then to 300 K in a few ps. VASP, in r²SCAN+rVV10 without spin, then relaxed each glass's atoms and volume at 0 K. Springs kept the hot anions from pairing. So fast a quench leaves more disorder than a real glass has, and the composition may really crystallise or unmix.", "cell": "Number 6 of 6. One cell's values scatter about the glass's.", "atoms_in_the_cell": {"Al": 4, "Hf": 33, "N": 26, "O": 33}, "structure": {"method": "A learned potential's quench, last relaxed in r²SCAN+rVV10 by our DFT code.", "cubic_cell_side_angstrom": 10.727, "positions_angstrom": {"Al": [[1.68, 8.5, 0.02], [5.55, 2.07, 6.29], [1.35, 2.04, 8.4], [3.08, 0.02, 8.65]], "Hf": [[4.79, 9.87, 0.42], [5.94, 4.04, 1.48], [3.75, 4.5, 4.06], [9.36, 0.02, 10.0], [8.78, 1.85, 7.25], [6.93, 8.29, 2.9], [7.19, 10.16, 5.16], [7.85, 1.07, 1.9], [10.54, 2.94, 3.6], [6.19, 1.7, 9.47], [6.63, 6.96, 0.08], [6.85, 9.35, 8.25], [5.96, 7.03, 5.89], [1.59, 5.44, 9.5], [2.47, 1.74, 5.29], [1.53, 7.46, 3.51], [9.16, 3.71, 10.66], [3.94, 4.65, 7.48], [7.18, 4.44, 4.74], [3.77, 6.95, 1.54], [4.0, 7.74, 8.69], [9.13, 7.35, 5.39], [7.12, 5.02, 8.12], [10.2, 10.46, 4.61], [9.87, 8.81, 1.84], [3.96, 9.26, 5.59], [9.63, 7.25, 9.99], [2.16, 10.49, 2.73], [1.31, 7.85, 6.95], [3.31, 2.53, 0.47], [4.83, 1.35, 3.17], [0.71, 4.48, 6.38], [9.2, 5.73, 2.33]], "N": [[5.58, 8.44, 4.5], [4.76, 5.28, 5.78], [0.51, 9.31, 3.24], [2.88, 6.0, 3.02], [5.13, 3.01, 10.63], [2.65, 6.29, 7.76], [1.0, 1.19, 3.97], [1.75, 3.77, 4.79], [8.25, 7.41, 1.31], [5.73, 8.47, 9.73], [8.62, 9.13, 3.9], [5.15, 8.32, 7.15], [7.83, 4.69, 1.04], [7.91, 6.33, 9.28], [1.78, 3.79, 7.97], [7.71, 5.76, 6.29], [3.63, 0.66, 1.54], [2.44, 7.96, 5.24], [7.69, 0.54, 8.55], [8.82, 1.79, 0.27], [5.43, 8.28, 1.56], [2.52, 8.58, 1.8], [8.74, 0.46, 5.86], [0.11, 9.52, 0.14], [3.44, 0.07, 4.28], [4.39, 2.51, 4.94]], "O": [[5.18, 2.88, 7.83], [0.73, 7.59, 9.12], [6.56, 2.47, 2.7], [2.77, 6.91, 10.46], [3.07, 9.4, 9.94], [9.29, 1.39, 3.27], [4.83, 0.27, 8.98], [10.36, 3.93, 1.81], [8.45, 10.06, 1.14], [5.73, 4.89, 3.37], [6.44, 10.71, 3.27], [5.23, 5.75, 8.56], [7.15, 2.86, 6.05], [6.24, 0.53, 0.48], [2.36, 1.36, 9.68], [2.77, 9.27, 7.55], [7.65, 8.51, 6.45], [5.65, 0.28, 6.23], [5.16, 5.73, 0.65], [3.94, 3.21, 2.36], [7.7, 6.56, 3.86], [2.28, 1.04, 7.19], [10.64, 6.34, 6.5], [10.51, 8.89, 6.02], [8.64, 8.91, 9.21], [7.97, 3.33, 8.84], [10.67, 6.9, 1.15], [10.12, 3.06, 6.15], [8.96, 4.24, 3.93], [10.37, 6.67, 3.82], [10.34, 5.17, 9.69], [10.41, 1.41, 8.57], [2.22, 4.13, 0.07]]}}, "density": {"method": "The volume that VASP's r²SCAN+rVV10 gave after the learned potential's quench.", "known_error": "It was 4% from the measured density (root mean square) in 45 oxide glasses and dense films.", "g_per_cm3": 9.27}, "thermal_conductivity": {"method": "Calculated by the harmonic theory of Allen and Feldman, in r²SCAN+rVV10 without spin, by our plane-wave PAW DFT code. That relaxed the cell's atoms again at its volume, to 0.003 eV/Å, and found its force constants by perturbation theory, at 500 eV and Γ. They were interpolated to 4×4×4 wavevectors, with the long-ranged forces of the Born charges. A mode's diffusivity sums its couplings to the others by the heat flux, and we gave that sum's delta function a Gaussian's standard deviation of 1.2 meV, which is four spacings of the lower half of the modes. The modes have Bose–Einstein statistics, and the structure is frozen at every temperature. Anharmonicity, the long free paths of sound waves, any electrons' heat and a film's interfaces are left out.", "known_error": "It usually reads low, and it failed its check on films. For about 55 bulk oxide glasses at room temperature, it gave a median 0.8 of the measured value, and 0.65 to 1.1 for eight in ten. About a quarter of those were measured as diffusivities, which we multiplied by our own heat capacities. For 19 oxide and nitride films the median was 0.8 too, but that range was 0.5 to 1.6, and it predicted the changes between one laboratory's films no better than assuming none. In–Zn and In–Ga–Zn oxides read 0.45 to 0.75, and no oxide of Hf or Zr could be checked. Other temperatures are nearly unchecked, and the cold values can be much lower still, as Si₃N₄'s was at 100 K.", "at_300_k_w_per_m_k": 0.77, "along_x_y_and_z_at_300_k_w_per_m_k": [0.78, 0.779, 0.751], "by_temperature_w_per_m_k": {"100 K": 0.397, "150 K": 0.53, "200 K": 0.634, "250 K": 0.712, "300 K": 0.77, "400 K": 0.845, "500 K": 0.888, "600 K": 0.914}}, "dielectric_response": {"method": "Perturbation theory in r²SCAN+rVV10 by our DFT code, on a shifted 2×2×2 mesh, with the ions' part from the harmonic modes at Γ. One soft mode can dominate that part in a cell.", "known_error": "These weren't themselves checked against measurements. In 356 oxide cells both constants were a median 2% above those of a method in VASP, whose static constant erred by about 25% against measured oxides. That one was 1.6 to 1.8 times too high for five of nine films with much La or Zr, and only 0.4 to 0.6 of the four highest measured constants, those of Nb₂O₅, SrTa₂O₆, LaLuO₃ and a bismuth borate.", "electronic_dielectric_constant": 5.54, "static_dielectric_constant": 25.7, "mean_born_charges_e": {"Al": 3.13, "Hf": 4.78, "N": -3.25, "O": -2.6}}, "notes_on_the_results": {"remarks": ["1 of the 6 melts showed Bragg peaks at first, and ended amorphous only when cooled again, faster."]}, "run_times": ["r²SCAN+rVV10 relaxation, perturbation theory with a field and Allen–Feldman sums in our DFT code (96 atoms): 849 s on 16 vCPUs (AMD EPYC)."]}